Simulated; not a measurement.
{"reaction": "Hf(iPr)Cl3 → HfHCl3 + propene", "what": "β-Hydride elimination from iPr in trichloro(isopropyl)hafnium, in the gas", "ligands": {"iPr": "isopropyl"}, "about": "Each species is calculated as one uncharged molecule in vacuum, in its lowest form found, whatever its form in a real solid, liquid or vapour. Molecules are chosen to fill series, and some have never been made.", "series": ["β-Hydride elimination from iPr in M(iPr)Cl3, in the gas", "β-Hydride elimination from X in HfCl3X, in the gas", "β-Hydride elimination from iPr in Hf(iPr)Z3, in the gas"], "method": {"program": "The DFT code, in Gaussian basis sets, with all electrons and scalar relativity (X2C).", "structures": "Shapes, conformers and spins were searched with the learned potential OrbMol-v2. The lowest few of each spin were then relaxed in PBE0-D3(BJ), which also gave the harmonic vibrations. That used x2c-TZVPPall on C and H, and the energies' basis on other atoms.", "energies": "Single points on those structures, each with a search for lower electronic states, in x2c-TZVPPall (quadruple zeta from K on) with added diffuse functions, and with no counterpoise correction. Open shells are unrestricted, and so is a singlet where that lowers it. Each species has the spin that is lowest in ωB97M-V, which is the main method. ωB97M(2) is a double hybrid.", "CCSD(T)": "On restricted Hartree–Fock orbitals, in x2c-TZVPPall, plus MP2's change on going to x2c-QZVPPall with added diffuse functions. Hf to Hg instead have cc-pwCVTZ-PP and cc-pwCVQZ-PP, with core potentials. The valence is correlated, with any shells just under it, and the rest is frozen. It isn't extrapolated to a complete basis.", "thermal_terms": "An ideal gas at 1 bar, of rigid rotors with PBE0-D3(BJ)'s unscaled harmonic vibrations. The entropy of modes under about 100 cm⁻¹ is damped by Grimme's formula. Only one conformer counts, so entropies and free energies of floppy molecules are rough. All the methods share these terms, and the spin–orbit shift.", "charges_and_bond_orders": "Intrinsic charges and spin populations come from the DFT code's own form of intrinsic atomic orbitals, and bond orders are Wiberg–Mayer indices in similar orbitals.", "spin_orbit_coupling": "Its shift is that of self-consistent two-component PBE0, in a triple-zeta basis with spin–orbit core potentials on heavy atoms. A light degenerate radical has its first-order lowering instead, and a free F, Cl or Br atom has its hydride's shift plus that lowering (an atom's from the DFT code's built-in PBE atom)."}, "check_against_measurements": "This kind of step is unchecked, as the check had no such case. On 16 measured enthalpies of reductive elimination (of H2, CH4, SiH4 or a halogen, mostly from groups 13 and 14), ωB97M-V is off by a mean of 11 kJ/mol (3.7%), and passes the marks that were set beforehand.", "check_of_the_search": "Of 139 random reactions that were searched again, with 2.5 times the effort and other random starts, 0 of 263 species and 2 of 32 saddles came out over 4 kJ/mol lower. The largest fall in a barrier was 41 kJ/mol (13%). The reaction enthalpies moved by a mean of 0.1 kJ/mol (0.04%). That leaves out 1 whose repeat hadn't ended.", "products_less_reactants": {"enthalpy_at_298_K_kJ_per_mol": {"ωB97M-V": 119.8, "PBE0-D3(BJ)": 134.8, "r²SCAN-D4": 129.7, "ωB97M(2)": 126.8, "CCSD(T)": 120.9}, "agreement": "The 5 values agree on its sign. They span 15 kJ/mol, or 12% of ωB97M-V's.", "its_parts_kJ_per_mol": {"ωB97M-V electronic energy": 135.5, "spin–orbit shift": 0.0, "PBE0-D3(BJ) zero-point energy": -15.1, "heating to 298 K": -0.6}, "PBE0-D3(BJ)_entropy_at_298_K_J_per_mol_K": 159, "ωB97M-V_Gibbs_energy_at_1_bar_kJ_per_mol": {"298 K": 73, "500 K": 38, "700 K": 4}, "D3(BJ)_dispersion's_part_of_PBE0's_value_kJ_per_mol": 16.0}, "barrier": {"path": "One step, in the reactant's spin, in which a hydrogen moves from the ligand's β carbon to the centre, through a four-membered ring. No other mechanism was searched, and one may be faster.", "search": "It's the lowest found in 16 tries with the learned potential OrbMol-v2, refined in PBE0-D3(BJ). Only the potential's own saddle, which lies close by, was followed downhill to both sides.", "check_against_measurements": "This reaction counts as unchecked, as the check had too few cases like it. A check on 9 measured activation energies (of β-hydride elimination from alkyls of B, Al and Ga, and of the decay of SiH4, Si2H6 and GeH4) missed its marks, as only 5 gave a saddle in PBE0. With ωB97M-V added for such saddles, 9 of the same cases give one, and ωB97M-V is off by a mean of 10 kJ/mol (6.3%), and most on Si2H6, whose saddle lies under its products. Its changes between like molecules are 83% off, and too few are clear for a verdict.", "from_the_separate_reactants_to_the_saddle_without_tunnelling": {"enthalpy_at_298_K_kJ_per_mol": {"ωB97M-V": 125.1, "PBE0-D3(BJ)": 126.5, "r²SCAN-D4": 122.9, "ωB97M(2)": 127.6, "CCSD(T)": 128.3}, "agreement": "The 5 values agree on its sign. They span 5 kJ/mol, or 4% of ωB97M-V's.", "its_parts_kJ_per_mol": {"ωB97M-V electronic energy": 136.3, "spin–orbit shift": 0.2, "PBE0-D3(BJ) zero-point energy": -8.9, "heating to 298 K": -2.5}, "PBE0-D3(BJ)_entropy_at_298_K_J_per_mol_K": -14, "ωB97M-V_Gibbs_energy_at_1_bar_kJ_per_mol": {"298 K": 129, "500 K": 131, "700 K": 133}, "D3(BJ)_dispersion's_part_of_PBE0's_value_kJ_per_mol": -1.0}, "saddle_in_PBE0-D3(BJ)": {"imaginary_wavenumber_cm⁻¹": 235, "breaking": [{"bond": "C–H", "length_Å": 1.798, "order": 0.23}, {"bond": "Hf–C", "length_Å": 2.503, "order": 0.34}], "forming": [{"bond": "Hf–H", "length_Å": 1.842, "order": 0.59}], "moving_hydrogen's_intrinsic_charge_e": -0.18, "centre's_intrinsic_charge_e": 1.18, "atoms_Å": "Hf 0.000 0.000 0.000; C 0.294 -2.203 2.318; C -0.904 -1.768 1.523; C -1.256 -2.285 0.305; H 0.993 -2.784 1.717; H 0.837 -1.362 2.756; H -0.037 -2.828 3.153; H -1.655 -1.199 2.061; H -0.653 -3.049 -0.174; H -0.856 -1.217 -1.085; H -2.270 -2.203 -0.064; Cl 2.246 -0.569 -0.010; Cl -0.311 1.420 -1.818; Cl -0.704 1.402 1.761"}}, "rates": {"method": "Transition-state theory for this one path, with no tunnelling or recrossing. It's capped where the step or its reverse would outrun the collisions of hard spheres 5 Å across. It's the forward rate alone, in the high-pressure limit, so a small molecule at a reactor's pressure can be far slower, and a surface far faster. The rates aren't checked against measurements, and an error of 10 kJ/mol changes one 8-fold at 300 °C. The methods share their entropies, whose error can be tenfold too, and isn't in the spread.", "200 °C": {"log10_of_the_rate_per_s": {"ωB97M-V": -1.5, "PBE0-D3(BJ)": -1.6, "r²SCAN-D4": -1.2, "ωB97M(2)": -1.7, "CCSD(T)": -1.8}, "spread_across_methods_in_powers_of_ten": 0.6, "in_ωB97M-V": {"set_by": "the saddle", "ΔH_kJ_per_mol": 124, "log10_of_the_prefactor_of_exp(−ΔH/RT)_per_s": 12.3}}, "300 °C": {"log10_of_the_rate_per_s": {"ωB97M-V": 1.1, "PBE0-D3(BJ)": 0.9, "r²SCAN-D4": 1.3, "ωB97M(2)": 0.8, "CCSD(T)": 0.8}, "spread_across_methods_in_powers_of_ten": 0.5, "in_ωB97M-V": {"set_by": "the saddle", "ΔH_kJ_per_mol": 124, "log10_of_the_prefactor_of_exp(−ΔH/RT)_per_s": 12.4}}, "400 °C": {"log10_of_the_rate_per_s": {"ωB97M-V": 2.9, "PBE0-D3(BJ)": 2.7, "r²SCAN-D4": 3.0, "ωB97M(2)": 2.7, "CCSD(T)": 2.6}, "spread_across_methods_in_powers_of_ten": 0.4, "in_ωB97M-V": {"set_by": "the saddle", "ΔH_kJ_per_mol": 124, "log10_of_the_prefactor_of_exp(−ΔH/RT)_per_s": 12.4}}}, "species": [{"species": "Hf(iPr)Cl3", "name": "trichloro(isopropyl)hafnium", "formula": "C3H7Cl3Hf", "spin": "singlet", "starts_relaxed": {"by the learned potential": 16, "by DFT, until clearly higher": 1}, "in_PBE0-D3(BJ)": {"bonds_to_the_centre": [{"ligand": "iPr", "count": 1, "distances_Å": {"Hf–C": 2.167}, "bond_order": 0.88, "relaxed_force_constant_N_per_m": 209, "ligand's_intrinsic_charge_e": -0.28}, {"ligand": "Cl", "count": 3, "distances_Å": {"Hf–Cl": 2.318}, "bond_order": 1.04, "relaxed_force_constant_N_per_m": 242, "ligand's_intrinsic_charge_e": -0.34}], "angles_degrees": {"C–Hf–Cl": [104, 105], "Cl–Hf–Cl": [113, 114]}, "centre's_charge_e": {"intrinsic": 1.28, "Bader": 2.35}, "dipole_moment_D": 1.61, "highest_filled_level_eV": -7.5, "orbital_gap_eV": 5.88, "zero_point_energy_kJ_per_mol": 250.0, "entropy_at_298_K_J_per_mol_K": 456, "strongest_harmonic_infrared_bands_[cm⁻¹,km/mol]": [[391, 161], [889, 28], [3017, 75], [3082, 35], [3113, 33]], "atoms_Å": "Hf 0.000 0.000 0.000; C -0.436 -2.381 1.894; C -1.150 -1.681 0.739; C -1.499 -2.651 -0.389; H 0.514 -2.817 1.570; H -0.225 -1.707 2.727; H -1.045 -3.203 2.286; H -2.080 -1.228 1.118; H -0.601 -3.103 -0.818; H -2.050 -2.171 -1.200; H -2.121 -3.473 -0.016; Cl 1.953 -0.950 -0.812; Cl -1.335 0.958 -1.635; Cl 0.311 1.363 1.849"}}, {"species": "HfHCl3", "name": "trichlorohydridohafnium", "formula": "HCl3Hf", "spin": "singlet", "starts_relaxed": {"by the learned potential": 16, "by DFT, until clearly higher": 3}, "in_PBE0-D3(BJ)": {"bonds_to_the_centre": [{"ligand": "H", "count": 1, "distances_Å": {"Hf–H": 1.811}, "bond_order": 0.86, "relaxed_force_constant_N_per_m": 187, "ligand's_intrinsic_charge_e": -0.29}, {"ligand": "Cl", "count": 3, "distances_Å": {"Hf–Cl": 2.302}, "bond_order": 1.09, "relaxed_force_constant_N_per_m": 259, "ligand's_intrinsic_charge_e": -0.31}], "angles_degrees": {"Cl–Hf–Cl": [113], "Cl–Hf–H": [105]}, "centre's_charge_e": {"intrinsic": 1.22, "Bader": 2.36}, "dipole_moment_D": 0.23, "highest_filled_level_eV": -9.23, "orbital_gap_eV": 7.09, "zero_point_energy_kJ_per_mol": 25.6, "entropy_at_298_K_J_per_mol_K": 350, "strongest_harmonic_infrared_bands_[cm⁻¹,km/mol]": [[384, 103], [529, 183], [1800, 208]], "atoms_Å": "Hf 0.000 0.000 0.000; H 1.319 -0.988 -0.750; Cl 0.841 2.140 0.123; Cl -0.373 -0.956 2.061; Cl -1.790 -0.197 -1.434"}}, {"species": "propene", "name": "propene", "formula": "C3H6", "smiles": "C=CC", "spin": "singlet"}], "run_times": ["search over shapes, conformers and spins, with the learned potential OrbMol-v2, 3 runs (5 to 14 atoms): 17 to 47 s each on 4 vCPUs (AMD EPYC).", "PBE0-D3(BJ) relaxations and vibrations, in the DFT code (14 atoms): 200 s on 8 vCPUs (AMD EPYC).", "single points in four functionals, with PBE0's charges and bond orders, in the DFT code, 2 runs (14 atoms): 146 to 167 s each on 8 vCPUs (AMD EPYC).", "PBE0-D3(BJ) relaxations and vibrations, in the DFT code, 2 runs (5 to 9 atoms): 12 to 387 s each on 4 vCPUs (AMD EPYC).", "single points in four functionals, with PBE0's charges and bond orders, in the DFT code, 2 runs (5 to 9 atoms): 27 to 98 s each on 4 vCPUs (AMD EPYC).", "PBE0 single points without and with spin–orbit coupling, in the DFT code, 2 runs (14 atoms): 17 to 19 s each on 8 vCPUs (AMD EPYC).", "CCSD(T) in a triple-zeta basis, and MP2 in a quadruple-zeta one, in the DFT code, 3 runs (5 to 14 atoms): 28 to 385 s each on 16 vCPUs (AMD EPYC).", "PBE0 single points without and with spin–orbit coupling, in the DFT code, 2 runs (5 to 9 atoms): 4 to 10 s each on 4 vCPUs (AMD EPYC).", "CCSD(T) in a triple-zeta basis, and MP2 in a quadruple-zeta one, in the DFT code (9 atoms): 7 s on 8 vCPUs (AMD EPYC).", "search for the saddle point, with the learned potential OrbMol-v2 (14 atoms): 175 s on 4 vCPUs (AMD EPYC).", "PBE0-D3(BJ) saddle search and vibrations, in the DFT code (14 atoms): 248 s on 8 vCPUs (AMD EPYC)."]}